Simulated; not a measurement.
{"formula": "Ga2Sn2S5", "space_group": "Pna2_1", "property": "the gap in a hybrid that is tuned to an exact condition in this crystal", "method": {"name": "an optimally tuned hybrid, starting from the crystal as relaxed in r²SCAN", "program": "Our DFT code; Quantum ESPRESSO 7.5 and the patched development version 8.0dev_s227 for the tuning; Wannier90 4.0.3", "run_in": "an optimally tuned hybrid with spin–orbit coupling", "in_general": "It is a PBE-based variant of Wing et al.'s hybrid (arXiv:2012.03278). Exact exchange has a share 1/ε∞ at long range. At short range it is tuned until removing an electron from a valence Wannier function costs its level's depth. Elements beyond Ni bring spin–orbit coupling. On 16 simple solids' measured cells, ours missed measured gaps by 0.13 eV on average, 0.4 at worst, allowing for omitted zero-point motion. Quantum ESPRESSO gives the energies, Wannier90 the function, pydefect the images' term and our DFT code the bands. Our own scripts find the share and the function's level and spread, and take spin–orbit coupling and off-mesh edges from a simpler hybrid.", "caveats": ["With r²SCAN's permittivity in place of a hybrid's, this version's gaps lay 0.1 eV under the published method's on average in 16 solids, and 0.3 eV under at most."]}, "notes": ["The crystal as relaxed in r²SCAN was calculated, with no atom moved, in a hybrid based on PBE whose share of exact exchange changes smoothly with the distance between electrons, from one value to another, and is half-way at 1.3 Å. That distance, set by a range parameter of 0.2 per bohr, is held fixed. Quantum ESPRESSO and Wannier90 tuned the share, and our DFT code gave the bands."], "caution": "Some of these results are doubtful; see the notes after them.", "values": {"band_gap_by_the_optimally_tuned_hybrid_in_eV": 2.53, "excess_of_the_least_direct_gap_over_the_band_gap_by_the_optimally_tuned_hybrid_in_eV": 0.09, "tuned_share_of_exact_exchange_at_short_range_in_%": 28, "spread_of_the_Wannier_function_that_it's_tuned_on_in_Å²": 2.49}, "structure": {"cell": {"a": 12.554, "b": 6.328, "c": 10.973}, "sites": [["Ga", "4a", 0.1815, 0.1546, 0], ["Ga", "4a", 0.2307, 0.6471, 0.1663], ["Sn", "4a", 0.0215, 0.4469, 0.5256], ["Sn", "4a", 0.0377, 0.0496, 0.297], ["S", "4a", 0.0059, 0.1438, 0.0588], ["S", "4a", 0.0597, 0.6469, 0.2416], ["S", "4a", 0.1736, 0.9802, 0.8157], ["S", "4a", 0.2131, 0.4904, 0.6424], ["S", "4a", 0.228, 0.4956, 0.9799]], "relaxed_in": "r²SCAN", "starting_structure": "a measured one from the Crystallography Open Database"}, "notes_on_the_results": {"notes": ["At long range the share is 13.6%, the inverse of the electronic permittivity, which by perturbation theory in r²SCAN is 7.35, the mean of the principal values 7.00, 7.16 and 7.88.", "The share at short range was tuned on a Wannier function of the topmost isolated valence bands (17 per formula unit). Of the functions nearest to S, which make up 60% of the levels near the valence top, it had the highest mean level in a first trial. Its centre is at S, and its spread is 2.49 Å². The functions nearest to Sn make up 40%, and tuning on one of them could move the gap by a few tenths of an eV or more.", "In exact theory, taking an electron out of the highest filled level costs just that level's depth. A solid's bands are too spread out to show whether a hybrid obeys this, so it is asked of the function. In a cell of 72 atoms, with 0.23 eV added for the hole's periodic images, taking the electron out cost 0.06 eV more than the depth at a share of 25%, and 0.02 eV less than the depth at a share of 29%. A straight line through those gives the tuned share, 28.0%. An error of a tenth in the images' term would move that by 1.1 points.", "Band gap in the tuned hybrid, with spin–orbit coupling: 2.53 eV, indirect, from a point near k = (0, 0.16, 0) to a point near k = (0.5, 0.33, 0.04). The least direct gap is 2.61 eV, at a point near k = (0, 0.27, 0). Without the coupling the band gap is 2.60 eV. The change that the coupling makes was found on a coarser k-mesh. Here k is in the reciprocal axes of the conventional cell."]}, "run_times": {"this_calculation": ["Our DFT code, r²SCAN DFPT permittivity and Born charges with their ground state (36 atoms, 24 k-points, further k-points of its own for the field's response): 4.3 min on 16 vCPUs (AMD EPYC).", "pydefect, image-charge correction: 1 s on 4 vCPUs (AMD EPYC).", "Our DFT code, PBE-based global hybrid single point with band energies (36 atoms, 8 k-points, bands at 7 k-points): 5.0 min on 32 vCPUs (AMD EPYC).", "Our DFT code, PBE-based global hybrid single point with band energies (36 atoms, 4 k-points, bands at 10 k-points): 8.3 min on 16 vCPUs (AMD EPYC).", "Our DFT code, range-separated hybrid single point (36 atoms, 8 k-points): 1.8 min on 32 vCPUs (AMD EPYC).", "Our DFT code, range-separated hybrid single point (36 atoms, 4 k-points): 1.9 min on 16 vCPUs (AMD EPYC).", "Our DFT code, r²SCAN+SOC single point with band energies (36 atoms, 8 k-points, with a search for the band edges over many further k-points): 57 s on 16 vCPUs (AMD EPYC).", "Our DFT code, PBE-based global hybrid+SOC single point with band energies (36 atoms, 4 k-points, bands at 4 k-points): 75 min on 16 vCPUs (AMD EPYC)."]}}